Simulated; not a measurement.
{"formula": "La2Co2SnSi", "space_group": "P4mm", "property": "Mössbauer parameters", "of": {"nucleus": "119Sn"}, "method": {"name": "r²SCAN", "program": "dft", "known_error": "In our tests its isomer shifts missed 27 measured ones by 0.12 mm/s on average, and its splittings were typically a quarter off, and too large for tin(II)."}, "notes": ["The parameters are for atoms at rest. Velocities are for the γ ray of 23.87 keV. The splitting has the sign of eQVzz, for the excited level's tabulated quadrupole moment Q of −132 mb (Stone, IAEA, INDC(NDS)-0833, 2021).", "The hyperfine field rests on the calculated magnetic order, leaves out its orbital and dipolar parts, and isn't given as a value. At Sb in Pd₂MnSb it was 15% too large (Phys. Rev. C 13, OSTI 7362589).", "The isomer shift is against CaSnO₃ or SnO₂, from the density at the nucleus by a straight line that is fitted to the measured shifts of 27 sites. How well it ranks similar crystals hasn't been tested.", "Spin–orbit coupling is left out, which can move the gradients at and beside Sn. In our tests it moved some heavy elements' by next to nothing, and Bi's in Bi₂Se₃ by over half.", "The gradients are those of the magnetic state, whose order, uneven filling of the orbitals or slight distortion can give a site a gradient or an asymmetry that the structure's symmetry forbids.", "The remaining notes are on the crystal's structure and ground state.", "r²SCAN puts the magnetic metals Cr, Fe and Co too low in energy beside many of their compounds, so one that has been made can seem unstable, most of all where that element is among its competing phases.", "r²SCAN can give a metal moments that are too large, or that the real one lacks, and can choose the wrong order."], "caution": "The crystal's structure or ground state is in some doubt; see the notes after the results.", "structure": {"cell": {"a": 4.429, "c": 6.869}, "sites": [["La", "1a", 0, 0, 0], ["La", "1b", 0.5, 0.5, 0.3932], ["Co", "2c", 0.5, 0, 0.7202], ["Sn", "1a", 0, 0, 0.5084], ["Si", "1b", 0.5, 0.5, 0.8668]], "relaxed_in": "r²SCAN", "starting_structure": "a calculated one from the Open Quantum Materials Database"}, "values": {"sites": {"Sn": {"isomer_shift_mm_per_s": 1.74, "quadrupole_splitting_mm_per_s": -0.01, "Vzz_1e21_V_per_m2": 0.093, "asymmetry": 0, "Vzz_axis": "along c", "contact_hyperfine_field_T": null}}}, "ground_state": {"method": "r²SCAN", "program": "dft", "energy_above_hull_meV_per_atom": 133, "magnetic_order": "ferromagnetic", "kind_of_order_is_decided_in_this_method": false}, "notes_on_the_results": {"notes": ["At Sn the calculation gives a contact hyperfine field of +7.0 T, counted as positive along the crystal's net spin moment.", "By Löwdin's projections, Sn's valence shell holds 1.35 s and 3.17 p electrons, of which the p orbital along the axis of Vzz holds 1.08 electrons, and the two across it 1.04 each on average. These counts move charge from anions to cations, so they compare only between sites with like neighbours, and to about 0.03 electron. In our tests an imbalance of under 0.2 electron followed the gradient poorly. In a few test crystals an s electron was worth about +3.6 mm/s of shift, and a p electron −0.4.", "The remaining notes are on the crystal's structure and ground state.", "The magnetic order is undecided, since the lowest states are too close to rank with confidence."]}, "run_times": {"this_property": ["r²SCAN single point with electric field gradients, 2 runs (6 atoms, spin-polarised): 50 s (1,372 k-points) and 83 s (2,904 k-points) on 16 vCPUs (AMD EPYC).", "r²SCAN single point (6 atoms, 800 k-points, spin-polarised): 2.9 min on 4 vCPUs (Intel Xeon).", "Together these used 47 vCPU-minutes."]}}